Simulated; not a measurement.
{"reaction": "Zr(nPr)(OMe)3 → ZrH(OMe)3 + propene", "what": "β-Hydride elimination from nPr in trimethoxo(propyl)zirconium, in the gas", "ligands": {"nPr": "propyl", "OMe": "methoxo"}, "about": "Each species is calculated as one uncharged molecule in vacuum, in its lowest form found, whatever its form in a real solid, liquid or vapour. Molecules are chosen to fill series, and some have never been made.", "series": ["β-Hydride elimination from nPr in M(nPr)(OMe)3, in the gas", "β-Hydride elimination from X in Zr(OMe)3X, in the gas", "β-Hydride elimination from nPr in Zr(nPr)Z3, in the gas"], "method": {"program": "The DFT code, in Gaussian basis sets, with all electrons and scalar relativity (X2C).", "structures": "Shapes, conformers and spins were searched with the learned potential OrbMol-v2. The lowest few of each spin were then relaxed in PBE0-D3(BJ), which also gave the harmonic vibrations. That used x2c-TZVPPall on C and H, and the energies' basis on other atoms.", "energies": "Single points on those structures, each with a search for lower electronic states, in x2c-TZVPPall (quadruple zeta from K on) with added diffuse functions, and with no counterpoise correction. Open shells are unrestricted, and so is a singlet where that lowers it. Each species has the spin that is lowest in ωB97M-V, which is the main method. ωB97M(2) is a double hybrid.", "CCSD(T)": "On restricted Hartree–Fock orbitals, in x2c-TZVPPall, plus MP2's change on going to x2c-QZVPPall with added diffuse functions. Hf to Hg instead have cc-pwCVTZ-PP and cc-pwCVQZ-PP, with core potentials. The valence is correlated, with any shells just under it, and the rest is frozen. It isn't extrapolated to a complete basis.", "thermal_terms": "An ideal gas at 1 bar, of rigid rotors with PBE0-D3(BJ)'s unscaled harmonic vibrations. The entropy of modes under about 100 cm⁻¹ is damped by Grimme's formula. Only one conformer counts, so entropies and free energies of floppy molecules are rough. All the methods share these terms, and the spin–orbit shift.", "charges_and_bond_orders": "Intrinsic charges and spin populations come from the DFT code's own form of intrinsic atomic orbitals, and bond orders are Wiberg–Mayer indices in similar orbitals.", "spin_orbit_coupling": "Its shift is that of self-consistent two-component PBE0, in a triple-zeta basis with spin–orbit core potentials on heavy atoms. A light degenerate radical has its first-order lowering instead, and a free F, Cl or Br atom has its hydride's shift plus that lowering (an atom's from the DFT code's built-in PBE atom)."}, "check_against_measurements": "This kind of step is unchecked, as the check had no such case. On 16 measured enthalpies of reductive elimination (of H2, CH4, SiH4 or a halogen, mostly from groups 13 and 14), ωB97M-V is off by a mean of 11 kJ/mol (3.7%), and passes the marks that were set beforehand.", "check_of_the_search": "Of 139 random reactions that were searched again, with 2.5 times the effort and other random starts, 0 of 263 species and 2 of 32 saddles came out over 4 kJ/mol lower. The largest fall in a barrier was 41 kJ/mol (13%). The reaction enthalpies moved by a mean of 0.1 kJ/mol (0.04%). That leaves out 1 whose repeat hadn't ended.", "products_less_reactants": {"enthalpy_at_298_K_kJ_per_mol": {"ωB97M-V": 103.2, "PBE0-D3(BJ)": 117.3, "r²SCAN-D4": 111.4, "ωB97M(2)": 106.4, "CCSD(T)": 105.5}, "agreement": "The 5 values agree on its sign. They span 14 kJ/mol, or 14% of ωB97M-V's.", "its_parts_kJ_per_mol": {"ωB97M-V electronic energy": 119.3, "spin–orbit shift": 0.0, "PBE0-D3(BJ) zero-point energy": -15.8, "heating to 298 K": -0.2}, "PBE0-D3(BJ)_entropy_at_298_K_J_per_mol_K": 158, "ωB97M-V_Gibbs_energy_at_1_bar_kJ_per_mol": {"298 K": 56, "500 K": 21, "700 K": -14}, "D3(BJ)_dispersion's_part_of_PBE0's_value_kJ_per_mol": 11.7}, "barrier": {"path": "One step, in the reactant's spin, in which a hydrogen moves from the ligand's β carbon to the centre, through a four-membered ring. No other mechanism was searched, and one may be faster.", "search": "It's the lowest found in 40 tries with the learned potential OrbMol-v2, refined in PBE0-D3(BJ). Only the potential's own saddle, which lies close by, was followed downhill to both sides.", "check_against_measurements": "This reaction counts as unchecked, as the check had too few cases like it. A check on 9 measured activation energies (of β-hydride elimination from alkyls of B, Al and Ga, and of the decay of SiH4, Si2H6 and GeH4) missed its marks, as only 5 gave a saddle in PBE0. With ωB97M-V added for such saddles, 9 of the same cases give one, and ωB97M-V is off by a mean of 10 kJ/mol (6.3%), and most on Si2H6, whose saddle lies under its products. Its changes between like molecules are 83% off, and too few are clear for a verdict.", "from_the_separate_reactants_to_the_saddle_without_tunnelling": {"enthalpy_at_298_K_kJ_per_mol": {"ωB97M-V": 125.7, "PBE0-D3(BJ)": 126.4, "r²SCAN-D4": 116.3, "ωB97M(2)": 129.2, "CCSD(T)": 129.2}, "agreement": "The 5 values agree on its sign. They span 13 kJ/mol, or 10% of ωB97M-V's.", "its_parts_kJ_per_mol": {"ωB97M-V electronic energy": 139.4, "spin–orbit shift": 0.0, "PBE0-D3(BJ) zero-point energy": -11.7, "heating to 298 K": -2.0}, "PBE0-D3(BJ)_entropy_at_298_K_J_per_mol_K": -12, "ωB97M-V_Gibbs_energy_at_1_bar_kJ_per_mol": {"298 K": 129, "500 K": 131, "700 K": 132}, "D3(BJ)_dispersion's_part_of_PBE0's_value_kJ_per_mol": -3.7}, "saddle_in_PBE0-D3(BJ)": {"imaginary_wavenumber_cm⁻¹": 352, "breaking": [{"bond": "C–H", "length_Å": 1.785, "order": 0.25}, {"bond": "Zr–C", "length_Å": 2.515, "order": 0.32}], "forming": [{"bond": "Zr–H", "length_Å": 1.912, "order": 0.53}], "moving_hydrogen's_intrinsic_charge_e": -0.25, "centre's_intrinsic_charge_e": 1.47, "atoms_Å": "Zr 0.000 0.000 0.000; C 1.605 2.539 1.924; C 0.649 1.423 2.218; C -0.682 1.502 1.898; H 2.634 2.188 1.854; H 1.543 3.273 2.733; H 1.344 3.047 0.995; H 0.945 0.753 3.018; H 1.497 0.263 1.160; H -1.052 2.327 1.301; H -1.409 0.866 2.386; C -2.394 -2.169 0.694; O -1.389 -1.229 0.546; H -1.977 -3.179 0.762; H -2.972 -1.979 1.607; H -3.088 -2.145 -0.153; C 2.393 -1.754 -1.357; O 1.215 -1.113 -1.013; H 3.186 -1.536 -0.632; H 2.737 -1.431 -2.346; H 2.249 -2.840 -1.388; C -0.576 2.152 -2.405; O -0.381 1.447 -1.227; H 0.108 1.808 -3.189; H -1.602 2.032 -2.771; H -0.399 3.222 -2.246"}}, "rates": {"method": "Transition-state theory for this one path, with no tunnelling or recrossing. It's capped where the step or its reverse would outrun the collisions of hard spheres 5 Å across. It's the forward rate alone, in the high-pressure limit, so a small molecule at a reactor's pressure can be far slower, and a surface far faster. The rates aren't checked against measurements, and an error of 10 kJ/mol changes one 8-fold at 300 °C. The methods share their entropies, whose error can be tenfold too, and isn't in the spread.", "200 °C": {"log10_of_the_rate_per_s": {"ωB97M-V": -1.4, "PBE0-D3(BJ)": -1.5, "r²SCAN-D4": -0.4, "ωB97M(2)": -1.8, "CCSD(T)": -1.8}, "spread_across_methods_in_powers_of_ten": 1.4, "in_ωB97M-V": {"set_by": "the saddle", "ΔH_kJ_per_mol": 125, "log10_of_the_prefactor_of_exp(−ΔH/RT)_per_s": 12.4}}, "300 °C": {"log10_of_the_rate_per_s": {"ωB97M-V": 1.1, "PBE0-D3(BJ)": 1.1, "r²SCAN-D4": 2.0, "ωB97M(2)": 0.8, "CCSD(T)": 0.8}, "spread_across_methods_in_powers_of_ten": 1.2, "in_ωB97M-V": {"set_by": "the saddle", "ΔH_kJ_per_mol": 125, "log10_of_the_prefactor_of_exp(−ΔH/RT)_per_s": 12.5}}, "400 °C": {"log10_of_the_rate_per_s": {"ωB97M-V": 2.9, "PBE0-D3(BJ)": 2.9, "r²SCAN-D4": 3.7, "ωB97M(2)": 2.7, "CCSD(T)": 2.7}, "spread_across_methods_in_powers_of_ten": 1.0, "in_ωB97M-V": {"set_by": "the saddle", "ΔH_kJ_per_mol": 125, "log10_of_the_prefactor_of_exp(−ΔH/RT)_per_s": 12.6}}}, "species": [{"species": "Zr(nPr)(OMe)3", "name": "trimethoxo(propyl)zirconium", "formula": "C6H16O3Zr", "spin": "singlet", "starts_relaxed": {"by the learned potential": 40, "by DFT, until clearly higher": 2}, "in_PBE0-D3(BJ)": {"bonds_to_the_centre": [{"ligand": "nPr", "count": 1, "distances_Å": {"Zr–C": 2.242}, "bond_order": 0.82, "relaxed_force_constant_N_per_m": 173, "ligand's_intrinsic_charge_e": -0.4}, {"ligand": "OMe", "count": 3, "distances_Å": {"Zr–O": 1.922}, "bond_order": 0.99, "relaxed_force_constant_N_per_m": 376, "ligand's_intrinsic_charge_e": -0.38}], "angles_degrees": {"C–Zr–O": [104, 105], "O–Zr–O": [114]}, "centre's_charge_e": {"intrinsic": 1.55, "Bader": 2.51}, "dipole_moment_D": 1.96, "highest_filled_level_eV": -6.43, "orbital_gap_eV": 6.08, "zero_point_energy_kJ_per_mol": 566.8, "entropy_at_298_K_J_per_mol_K": 570, "strongest_harmonic_infrared_bands_[cm⁻¹,km/mol]": [[521, 101], [1209, 1340], [1252, 183], [3006, 368], [3074, 218]], "atoms_Å": "Zr 0.000 0.000 0.000; C 1.874 2.955 2.980; C 1.617 2.111 1.738; C 0.374 1.231 1.836; H 2.771 3.572 2.877; H 2.001 2.319 3.859; H 1.029 3.619 3.176; H 2.498 1.487 1.547; H 1.534 2.776 0.871; H -0.513 1.851 2.027; H 0.458 0.554 2.698; C -2.692 -1.844 0.511; O -1.574 -1.032 0.387; H -2.431 -2.897 0.362; H -3.131 -1.740 1.508; H -3.455 -1.573 -0.227; C 2.687 -1.868 -0.455; O 1.590 -1.061 -0.195; H 3.520 -1.605 0.206; H 3.025 -1.749 -1.490; H 2.444 -2.923 -0.293; C -0.437 2.113 -2.503; O -0.242 1.290 -1.403; H 0.101 1.733 -3.377; H -1.500 2.180 -2.758; H -0.074 3.124 -2.293"}}, {"species": "ZrH(OMe)3", "name": "hydridotrimethoxozirconium", "formula": "C3H10O3Zr", "spin": "singlet", "starts_relaxed": {"by the learned potential": 32, "by DFT, until clearly higher": 1}, "in_PBE0-D3(BJ)": {"bonds_to_the_centre": [{"ligand": "H", "count": 1, "distances_Å": {"Zr–H": 1.874}, "bond_order": 0.83, "relaxed_force_constant_N_per_m": 151, "ligand's_intrinsic_charge_e": -0.36}, {"ligand": "OMe", "count": 3, "distances_Å": {"Zr–O": 1.913}, "bond_order": 1.01, "relaxed_force_constant_N_per_m": 387, "ligand's_intrinsic_charge_e": -0.37}], "angles_degrees": {"H–Zr–O": [106], "O–Zr–O": [113]}, "centre's_charge_e": {"intrinsic": 1.47, "Bader": 2.5}, "dipole_moment_D": 2.9, "highest_filled_level_eV": -7.35, "orbital_gap_eV": 7.01, "zero_point_energy_kJ_per_mol": 341.6, "entropy_at_298_K_J_per_mol_K": 464, "strongest_harmonic_infrared_bands_[cm⁻¹,km/mol]": [[582, 430], [1206, 1340], [1632, 380], [3012, 315], [3082, 199]], "atoms_Å": "Zr 0.000 0.000 0.000; H -0.696 -1.569 -0.754; C 2.062 -0.812 2.438; O 1.179 -0.575 1.393; H 1.686 -0.382 3.371; H 2.193 -1.888 2.585; H 3.043 -0.373 2.226; C -2.488 1.809 1.182; O -1.511 0.974 0.655; H -2.536 2.751 0.626; H -2.279 2.038 2.232; H -3.468 1.327 1.125; C 1.611 1.687 -2.327; O 0.908 0.903 -1.421; H 1.586 1.231 -3.321; H 1.172 2.687 -2.398; H 2.657 1.790 -2.023"}}, {"species": "propene", "name": "propene", "formula": "C3H6", "smiles": "C=CC", "spin": "singlet"}], "run_times": ["search over shapes, conformers and spins, with the learned potential OrbMol-v2, 3 runs (9 to 26 atoms): 18 to 284 s each on 4 vCPUs (AMD EPYC).", "PBE0-D3(BJ) relaxations and vibrations, in the DFT code (26 atoms): 354 s on 16 vCPUs (AMD EPYC).", "single points in four functionals, with PBE0's charges and bond orders, in the DFT code, 2 runs (26 atoms): 146 to 149 s each on 16 vCPUs (AMD EPYC).", "PBE0-D3(BJ) relaxations and vibrations, in the DFT code (17 atoms): 176 s on 8 vCPUs (AMD EPYC).", "single points in four functionals, with PBE0's charges and bond orders, in the DFT code (17 atoms): 104 s on 8 vCPUs (AMD EPYC).", "PBE0-D3(BJ) relaxations and vibrations, in the DFT code (9 atoms): 12 s on 4 vCPUs (AMD EPYC).", "single points in four functionals, with PBE0's charges and bond orders, in the DFT code (9 atoms): 27 s on 4 vCPUs (AMD EPYC).", "PBE0 single points without and with spin–orbit coupling, in the DFT code, 2 runs (26 atoms): 27 to 28 s each on 8 vCPUs (AMD EPYC).", "CCSD(T) in a triple-zeta basis, and MP2 in a quadruple-zeta one, in the DFT code, 2 runs (26 atoms): 33 to 35 s each on one H200.", "PBE0 single points without and with spin–orbit coupling, in the DFT code, 2 runs (9 to 17 atoms): 4 to 13 s each on 4 vCPUs (AMD EPYC).", "CCSD(T) in a triple-zeta basis, and MP2 in a quadruple-zeta one, in the DFT code (17 atoms): 329 s on 16 vCPUs (AMD EPYC).", "CCSD(T) in a triple-zeta basis, and MP2 in a quadruple-zeta one, in the DFT code (9 atoms): 7 s on 8 vCPUs (AMD EPYC).", "search for the saddle point, with the learned potential OrbMol-v2 (26 atoms): 962 s on 4 vCPUs (AMD EPYC).", "PBE0-D3(BJ) saddle search and vibrations, in the DFT code (26 atoms): 183 s on 16 vCPUs (AMD EPYC)."]}